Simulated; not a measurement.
{"formula": "PdZr3S6", "space_group": "R-3", "property": "relaxed structure and formation energy", "method": {"name": "r²SCAN", "program": "dft", "known_error": "On compounds other than oxides and halides in our tests, it missed measured formation enthalpies by 0.06 eV per atom and volumes by 1.6% on average. Its competing phases and elements may have used any of our builds. Put on one zero, their energies agreed within 0.13 meV per atom in nine of ten, but about one magnetic run in fifty ended in another state."}, "notes": ["A learned potential took the relaxation's first steps, and DFT finished it. No distortion of lower symmetry was looked for, except any that an order of spins or orbitals brings, so the crystal may be unstable against one.", "The hull is built from a list of measured and predicted phases of these elements, in the same method. Most of those were relaxed by a learned potential and then loosely by DFT, which in a few left the potential's cell as it was.", "In our tests the cohesive energies of 22 transition metals missed by 0.4 eV per atom on average, and a compound carries its elements' errors in proportion.", "A label such as Zr1 counts that element's sites, in the structure's order.", "Through its 6 S, Pd shares faces with 2 Zr, and corners with 12 Zr. Through its 6 S, Zr1 shares edges with 6 Zr, and corners with 6 Pd. Through its 6 S, Zr2 shares a face with 1 Pd, edges with 6 Zr, and corners with 3 Pd.", "Our list of phases has no other structure of this formula, so none was compared."], "caution": "Some of these results are doubtful; see the notes after them.", "structure": {"cell": {"a": 6.342, "c": 18.006}, "sites": [["Pd", "3a", 0, 0, 0], ["Zr", "3b", 0, 0, 0.5], ["Zr", "6c", 0, 0, 0.1724], ["S", "18f", 0.0022, 0.3387, 0.7515]], "relaxed_in": "r²SCAN", "before_relaxation": {"source": "a calculated one from the Alexandria database", "space_group": "R-3", "cell": {"a": 6.319, "c": 18.234}, "sites": [["Pd", "3a", 0, 0, 0], ["Zr", "3b", 0, 0, 0.5], ["Zr", "6c", 0, 0, 0.171], ["S", "18f", 0.0015, 0.3374, 0.7508]]}}, "values": {"formation_energy_eV_per_atom": -1.591, "energy_above_hull_meV_per_atom": 28, "cohesive_energy_eV_per_atom": 5.48, "band_gap_eV": 0.0, "states_at_fermi_level_per_eV_per_atom": 0.12, "unenhanced_sommerfeld_coefficient_mJ_per_K2_per_mol_of_atoms": 0.29, "density_g_per_cm3": 4.55, "volume_Å3_per_atom": 20.91, "magnetic_order": "none", "dimensions_of_bonding": 3, "is_polar": false, "nearest_neighbours_Å": {"Zr–S": 2.54, "Pd–S": 2.59}, "neighbours": {"Pd": "6 S at 2.59 Å and 2 Zr at 3.10 Å [PdS₆ octahedron]", "Zr1": "6 S at 2.57 Å [ZrS₆ octahedron]", "Zr2": "6 S (3 at 2.54 and 3 at 2.62 Å) and 1 Pd at 3.10 Å [ZrS₆ octahedron, angles 87 to 94°]", "S": "3 Zr (1 at 2.54, 1 at 2.57 and 1 at 2.62 Å) and 1 Pd at 2.59 Å"}, "shortest_distances_of_other_pairs_Å": {"Zr–Zr": 3.66}, "lowest_mixture_of_other_formulas": [{"formula": "ZrS2", "space_group": "P-3m1", "share_of_atoms": 0.879, "formation_energy_eV_per_atom": -1.793, "structure_is_from": "the Materials Project"}, {"formula": "ZrPd8", "space_group": "I4/mmm", "share_of_atoms": 0.064, "formation_energy_eV_per_atom": -0.439, "structure_is_by_analogy": true}, {"formula": "Pd3S", "space_group": "Cmcm", "share_of_atoms": 0.057, "formation_energy_eV_per_atom": -0.27, "structure_is_from": "the Materials Project"}], "energy_above_that_mixture_meV_per_atom": 28}, "notes_on_the_results": {"notes": ["The states at the Fermi level are averaged over about 0.1 eV. Its bands overlap so little that this average may be what gives it most of them, so they and the Sommerfeld coefficient are only rough.", "The formation energy is relative to fcc Pd (ferromagnetic in r²SCAN, unlike the real metal; the moments lower that metal by about 10 meV per Pd atom), ω-Zr (lower in r²SCAN than its usual form) and orthorhombic S₈.", "No lower state came from starting with parallel or opposed spins.", "It has no gap, as the valence and conduction bands overlap, by at least 0.13 eV.", "Its bands, in r²SCAN, touch or overlap only slightly, and that functional can close a real gap."]}, "run_times": {"relaxation_and_ground_state": ["The learned potential PET-MAD, first guess at the structure, which DFT may not use (10 atoms): 11 s on 4 vCPUs (AMD EPYC).", "r²SCAN single point, 6 runs: from 6 s (10 atoms, 4×4×4 k-mesh, light settings) to 18 s (20 atoms, 32 k-points, spin-polarised, light settings) on 4 vCPUs (AMD EPYC), summing to 64 s.", "r²SCAN single point, 2 runs (20 atoms, 32 k-points, spin-polarised, light settings): 10 to 11 s each on 16 vCPUs (AMD EPYC).", "r²SCAN relaxation (10 atoms, 98 k-points, 5 steps): 8 s on 16 vCPUs (AMD EPYC).", "r²SCAN single point with band energies, 2 runs (10 atoms, 100 k-points): 9 s (bands at 114 k-points) and 16 s (bands at 608 k-points) on 16 vCPUs (AMD EPYC).", "r²SCAN single point with band energies, 2 runs (10 atoms, 100 k-points, bands at 30 k-points): 11 s each on 4 vCPUs (AMD EPYC).", "Together these used 21 vCPU-minutes."]}}